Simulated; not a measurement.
{"formula": "In3TaO7", "space_group": "P-1", "property": "effective masses", "method": {"name": "r²SCAN without spin–orbit coupling or phonons, as the bare bands' conductivity masses, averaged over each edge's carriers at 300 K", "program": "The DFT code and BoltzTraP2 26.3.1", "known_error": "In our tests against HSE06 with spin–orbit coupling, r²SCAN's mean masses were 8% off for the electrons of 12 semiconductors and 13% off for the holes of nine, which were mostly too light."}, "notes": ["A carrier's mass is the harmonic mean over directions.", "The distance to the next band is the least at one k-point, among the states within 0.1 eV of the edge.", "The remaining notes are on the crystal's structure and ground state.", "The gap of an oxide of Zn, Cd, In or tetravalent Sn in r²SCAN is often half the real one."], "caution": "The crystal's structure or ground state is in some doubt; see the notes after the results.", "structure": {"cell": {"a": 6.223, "b": 6.208, "c": 7.402, "alpha": 89.04, "beta": 73.77, "gamma": 81.52}, "sites": [["In", "2i", 0.0059, 0.536, 0.2541], ["In", "2i", 0.4524, 0.2628, 0.8995], ["In", "2i", 0.468, 0.2737, 0.3813], ["Ta", "1a", 0, 0, 0], ["Ta", "1b", 0, 0, 0.5], ["O", "2i", 0.0533, 0.9033, 0.2358], ["O", "2i", 0.0576, 0.2922, 0.0301], ["O", "2i", 0.0913, 0.2907, 0.4412], ["O", "2i", 0.3195, 0.901, 0.4732], ["O", "2i", 0.3409, 0.4368, 0.6693], ["O", "2i", 0.3558, 0.4787, 0.1609], ["O", "2i", 0.3571, 0.933, 0.8883]], "relaxed_in": "r²SCAN", "starting_structure": "a calculated one from the Alexandria database"}, "values": {"electron_mass_mₑ": 0.3, "electron_masses_by_direction_mₑ": {"at 15° from a": 0.27, "at 19° from the normal to the ac plane": 0.3, "at 10° from the normal to the ab plane": 0.36}, "electron_density_of_states_mass_mₑ": 0.3, "effective_density_of_conduction_states_at_300_K_per_cm3": 4.1e+18, "conduction_bottom_at": "Γ", "distance_to_the_next_conduction_band_eV": 1.91, "hole_mass_mₑ": 2.6, "hole_masses_by_direction_mₑ": {"at 12° from [11−1]": 1.5, "at 3° from [1−10]": 2.5, "at 14° from [011]": 11}, "hole_density_of_states_mass_mₑ": 5.9, "effective_density_of_valence_states_at_300_K_per_cm3": 3.6e+20, "valence_top_at": "Γ", "distance_to_the_next_valence_band_eV": 0.03}, "ground_state": {"method": "r²SCAN", "program": "dft", "energy_above_hull_meV_per_atom": 99, "magnetic_order": "none"}, "notes_on_the_results": {"notes": ["The remaining notes are on the crystal's structure and ground state.", "Learned potentials relaxed some other structures of this formula and put them higher, and DFT didn't calculate them, so one may still be lower."]}, "run_times": {"this_property": ["r²SCAN single point with band energies, 5 runs (22 atoms, 36 k-points): from 16 s (bands at 123 k-points) to 23 s (bands at 320 k-points) on 16 vCPUs (AMD EPYC), summing to 97 s.", "BoltzTraP2, band interpolation and Boltzmann transport (22 atoms, 7 bands, 659 irreducible k-points): 13 s on 4 vCPUs (AMD EPYC).", "Together these used 27 vCPU-minutes."]}}